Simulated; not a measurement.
{"formula": "Mg2PdSi2", "space_group": "C2/m", "property": "electric field gradients and quadrupole couplings", "method": {"name": "r²SCAN", "program": "our DFT code", "known_error": "In our tests on 74 crystals, 83 quadrupole couplings of various elements lay typically 10% from the measured ones, and within 25% four times in five, though small ones can be far off."}, "notes": ["The gradients are for atoms at rest. Vzz is the tensor's principal value of largest size. A coupling is the size of eQVzz/h, for the isotope's tabulated quadrupole moment Q (Stone, IAEA, INDC(NDS)-0833, 2021). A site's number counts its element's sites in the structure's order.", "The gradient at Pd is what is left of large parts that cancel. In our repeats of gradients over 0.3 × 10²¹ V/m² that passed our other checks, our DFT code's and VASP's sizes differed by over a quarter at 3 of 36 sites of Pd and 12 of 55 of Pt."], "caution": "Some of these results are doubtful; see the notes after them.", "values": {"sites": {"Mg1": {"Vzz_1e21_V_per_m2": 0.66, "asymmetry": 0.56, "Vzz_axis": "towards a neighbouring Pd", "isotope": "25Mg", "quadrupole_coupling_size_MHz": 3.17, "highest_NQR_line_MHz": 0.903}, "Mg2": {"Vzz_1e21_V_per_m2": 0.52, "asymmetry": 0.06, "Vzz_axis": "along b", "isotope": "25Mg", "quadrupole_coupling_size_MHz": 2.52, "highest_NQR_line_MHz": 0.755}, "Pd": {"Vzz_1e21_V_per_m2": 5.47, "asymmetry": 0.69, "isotope": "105Pd", "quadrupole_coupling_size_MHz": 87.2, "highest_NQR_line_MHz": 24.3}, "Si1": {"Vzz_1e21_V_per_m2": 2.54, "asymmetry": 0.08}, "Si2": {"Vzz_1e21_V_per_m2": -1.03, "asymmetry": 0.99}}}, "structure": {"cell": {"a": 9.704, "b": 4.122, "c": 9.578, "beta": 116.66}, "sites": [["Mg", "4i", 0.0025, 0, 0.3216], ["Mg", "4i", 0.1908, 0, 0.1071], ["Pd", "4i", 0.2759, 0, 0.6488], ["Si", "4i", 0.365, 0, 0.4402], ["Si", "4i", 0.4781, 0, 0.1115]], "relaxed_in": "r²SCAN", "starting_structure": "a calculated one from the Open Quantum Materials Database"}, "ground_state": {"method": "r²SCAN", "program": "our DFT code", "energy_above_hull_meV_per_atom": 21, "magnetic_order": "none"}, "notes_on_the_results": {"notes": ["At Pd, Si1 and Si2, a coarser mesh of k-points may change the gradient by up to a quarter, or by 0.04 × 10²¹ V/m² where it is small.", "Where the asymmetry is near 1, Vzz's sign and axis say little."]}, "run_times": {"this_property": ["Our DFT code, r²SCAN single point with electric field gradients, 2 runs (10 atoms): 12 s (1,200 k-points) and 24 s (2,400 k-points) on 16 vCPUs (AMD EPYC)."]}}